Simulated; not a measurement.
{"formula": "KSmP4O12", "space_group": "C2/c", "property": "surface energy and band edges", "of": {"face": "(1 1 0)", "termination": "O, with Sm at 0.20 Å beneath it as cut"}, "method": {"name": "r²SCAN on a slab, with HSE06 for the band edges that are marked so", "program": "our DFT code", "known_error": "In our tests on ten faces, ionisation energies were on average 0.4 eV off in HSE06 and 0.8 in r²SCAN, and up to 1.1 and 1.7 too low (MgO), and seven faces' affinities 0.3 and 0.4 eV off on average, and up to 0.9 and 1.2; the surface energy is untested."}, "notes": ["The band edges are the crystal's own, and leave out the face's states in the gap.", "The cut breaks 7.9 K–O (2.75 to 3.39 Å) and 7.9 Sm–O (2.41 to 2.44 Å) bonds per nm², for the two new faces together.", "The band edges leave out the 4f levels of Sm, which may really lie in the gap and set the ionisation energy or the affinity.", "The slab is bare and stoichiometric. A learned potential (PET-OMat) chose its cut and starting positions, from which r²SCAN relaxed it, with its middle held. A reconstruction may have been missed.", "The remaining notes are on the crystal's structure and ground state.", "Sm is calculated as trivalent, with its 4f electrons held in the core, so their moment and levels are left out. Its PAW file is pslibrary's, regenerated with an added f projector that was set by agreement with VASP.", "Sm's empty 4f level may really lie below the conduction band, and narrow the gap.", "The gap in r²SCAN is usually too narrow, unless a real 4f level lies inside it."], "caution": "Some of these results are doubtful; see the notes after them.", "values": {"surface_energy_J_per_m2": 0.57, "ionisation_energy_eV": 7.56, "electron_affinity_eV": 1.28, "ionisation_energy_hse06_eV": 8.41, "electron_affinity_hse06_eV": 0.96, "gap_at_face_eV": 5.78, "filled_surface_states_above_valence_top_eV": 0.5, "tensile_surface_stress_averaged_over_directions_N_per_m": -1.1, "outer_atoms_move_out_from_slab_middle_A": {"O": -0.27}}, "structure": {"cell": {"a": 7.866, "b": 12.402, "c": 10.566, "beta": 110.7}, "sites": [["K", "4e", 0, 0.1838, 0.25], ["Sm", "4e", 0, 0.8804, 0.25], ["P", "8f", 0.0422, 0.3287, 0.9996], ["P", "8f", 0.2172, 0.4772, 0.4402], ["O", "8f", 0.0595, 0.2437, 0.5974], ["O", "8f", 0.0691, 0.4278, 0.9132], ["O", "8f", 0.0932, 0.3728, 0.4281], ["O", "8f", 0.151, 0.0135, 0.4184], ["O", "8f", 0.2112, 0.2988, 0.1133], ["O", "8f", 0.2192, 0.0259, 0.6757]], "relaxed_in": "r²SCAN", "starting_structure": "a measured one from the Crystallography Open Database", "slab": {"atoms": 108, "thickness_A": 19.0, "surface_cell": {"a": 7.34, "b": 10.57, "gamma": 100.9}}}, "ground_state": {"method": "r²SCAN", "program": "our DFT code", "energy_above_hull_meV_per_atom": 0, "magnetic_order_without_4f_moments": "none"}, "notes_on_the_results": {"notes": ["Relaxing moves O atoms by up to 1.5 Å, so the values are of a face that has rearranged, and may no longer end as it was cut.", "The gap is wider than any in our tests, so the band edges may be off by more than in those.", "The surface stress isn't converged with thickness: a thinner slab gives -0.5 N/m."]}, "run_times": {"this_property": ["The learned potential PET-OMat, first guess at the structure, which DFT may not use (36 atoms): 15 s on 4 vCPUs (AMD EPYC).", "The learned potential PET-OMat, screening and relaxations of candidate slabs, 4 runs: from 3.6 min (at most 128 atoms, 1 face) to 23 min (at most 128 atoms, 12 faces) on 16 vCPUs (AMD EPYC), summing to 43 min.", "Our DFT code, r²SCAN relaxation in a fixed cell, 5 runs (6 k-points, cell with vacuum): from 33 s (72 atoms, 9 steps) to 91 s (108 atoms, 10 steps) on 16 vCPUs (AMD EPYC), summing to 5.2 min.", "Our DFT code, r²SCAN single point, 8 runs: from 9 s (72 atoms, 4 k-points, cell with vacuum) to 36 s (108 atoms, 6 k-points, cell with vacuum) on 16 vCPUs, summing to 2.6 min.", "Our DFT code, r²SCAN single point, 2 runs (36 atoms, 24 k-points): 14 to 17 s each on 4 vCPUs (AMD EPYC).", "Our DFT code, r²SCAN single point with band energies, 2 runs (108 atoms, 6 k-points, bands at 17 k-points, cell with vacuum): 58 to 68 s each on 16 vCPUs (AMD EPYC).", "Our DFT code, r²SCAN single point with band energies, 2 runs (36 atoms, bands at 1 k-point): 8 s (12 k-points) and 25 s (18 k-points) on 4 vCPUs.", "Our DFT code, HSE06 single point with band energies (36 atoms, 12 k-points, bands at 1 k-point): 3.5 min on 16 vCPUs (AMD EPYC).", "Our DFT code, HSE06 single point, 2 runs (72 atoms, 4 k-points, cell with vacuum): 34 to 94 min each on 16 vCPUs.", "Together these used 49 vCPU-hours.", "These runs were for 3 cuts of its faces together."]}}